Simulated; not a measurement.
{"formula": "SrZn3Sb3", "space_group": "P6_3/m", "property": "relaxed structure and formation energy", "method": {"name": "r²SCAN+rVV10", "program": "dft"}, "notes": ["A learned potential took the relaxation's first steps, and DFT finished it. No distortion of lower symmetry was looked for, except any that an order of spins or orbitals brings, so the crystal may be unstable against one.", "The values with spin–orbit coupling rest on a further run, with no atom moved. All the others leave it out.", "The hull is built from a list of measured and predicted phases of these elements, in the same method. Most of those were relaxed by a learned potential and then loosely by DFT, which in a few left the potential's cell as it was.", "The states at the Fermi level are averaged over about 0.1 eV.", "The formation energy is relative to fcc Sr (ferromagnetic in r²SCAN+rVV10, unlike the real metal; the moments lower that metal by about 8 meV per Sr atom), hcp Zn and rhombohedral Sb.", "Our list of phases has no other structure of this formula, so none was compared."], "structure": {"cell": {"a": 10.412, "c": 4.444}, "sites": [["Sr", "2c", "1/3", "2/3", 0.25], ["Zn", "6h", 0.4099, 0.0618, 0.25], ["Sb", "6h", 0.4004, 0.3097, 0.25]], "relaxed_in": "r²SCAN+rVV10", "before_relaxation": {"source": "a calculated one from the Alexandria database", "space_group": "P6_3/m", "cell": {"a": 10.63, "c": 4.483}, "sites": [["Sr", "2c", "1/3", "2/3", 0.25], ["Zn", "6h", 0.4109, 0.0643, 0.25], ["Sb", "6h", 0.4029, 0.3118, 0.25]]}}, "values": {"formation_energy_eV_per_atom": -0.335, "energy_above_hull_meV_per_atom": 104, "cohesive_energy_eV_per_atom": 2.53, "band_gap_eV": 0.0, "states_at_fermi_level_per_eV_per_atom": 0.35, "unenhanced_sommerfeld_coefficient_mJ_per_K2_per_mol_of_atoms": 0.83, "density_g_per_cm3": 5.17, "volume_Å3_per_atom": 29.8, "magnetic_order": "none", "formation_energy_with_spin_orbit_eV_per_atom": -0.34, "band_gap_with_spin_orbit_eV": 0.0, "states_at_fermi_level_with_spin_orbit_per_eV_per_atom": 0.36, "dimensions_of_bonding": 3, "is_polar": false, "nearest_neighbours_Å": {"Zn–Sb": 2.62, "Sr–Sb": 3.46}, "neighbours": {"Sr": "6 Sb at 3.46 Å and 9 Zn (6 at 3.54 and 3 at 3.78 Å) [3 more Sb at 4.11 Å]", "Zn": "4 Sb (2 at 2.62, 1 at 2.63 and 1 at 2.78 Å), 3 Sr (2 at 3.54 and 1 at 3.78 Å) and 2 Zn at 3.54 Å", "Sb": "4 Zn (2 at 2.62, 1 at 2.63 and 1 at 2.78 Å) and 2 Sr at 3.46 Å [1 more Sr at 4.11 Å]"}, "lowest_mixture_of_other_formulas": [{"formula": "SrZn2Sb2", "space_group": "P-3m1", "share_of_atoms": 0.714, "formation_energy_eV_per_atom": -0.593, "structure_is_from": "the Materials Project"}, {"formula": "ZnSb", "space_group": "Pbca", "share_of_atoms": 0.286, "formation_energy_eV_per_atom": -0.055, "structure_is_from": "the Materials Project"}], "energy_above_that_mixture_meV_per_atom": 104}, "notes_on_the_results": {"notes": ["No lower state came from starting with parallel spins."], "on_the_method": {"known_error": "On compounds with a large volume per atom in our tests, it missed measured formation enthalpies by 0.06 eV per atom and volumes by 1.7% on average. Its competing phases and elements may have used any of our builds. Put on one zero, their energies agreed within 0.13 meV per atom in nine of ten, but about one magnetic run in fifty ended in another state."}}, "run_times": {"relaxation_and_ground_state": ["The learned potential PET-MAD, first guess at the structure, which DFT may not use (14 atoms): 10 s on 4 vCPUs (Intel Xeon).", "r²SCAN+rVV10 single point, 2 runs (14 atoms): 23 s (45 k-points, spin-polarised) and 24 s (128 k-points, light settings) on 4 vCPUs (Intel Xeon).", "r²SCAN+rVV10 single point, 3 runs (14 atoms): from 10 s (128 k-points, spin-polarised, light settings) to 13 s (275 k-points) on 16 vCPUs (Intel Xeon), summing to 34 s.", "r²SCAN+rVV10 relaxation (14 atoms, 144 k-points, 6 steps): 14 s on 16 vCPUs (Intel Xeon).", "r²SCAN+rVV10 single point with band energies (14 atoms, 144 k-points, bands at 104 k-points): 25 s on 16 vCPUs (Intel Xeon).", "r²SCAN+rVV10 single point with density of states (14 atoms, 63 k-points, 504-point k-mesh for the density of states): 14 s on 16 vCPUs (Intel Xeon).", "r²SCAN+rVV10+SOC single point with density of states (14 atoms, 63 k-points, 504-point k-mesh for the density of states): 62 s on 16 vCPUs (Intel Xeon).", "Together these used 44 vCPU-minutes."]}}